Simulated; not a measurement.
{"formula": "LaEr3S6", "space_group": "P2_1/m", "property": "phonon spectrum", "method": {"name": "harmonic phonons by finite displacements in r²SCAN", "program": "Our DFT code for the forces and phonopy 4.13 for the interpolation, with our own scripts for the force constants and sums", "known_error": "In our tests of r²SCAN on insulators without moments, the highest optical frequency at Γ, without any longitudinal shift, was typically 1.3% from the measured one (91 crystals) and the entropy at 298 K 1.2% (62), with nine in ten within about 6 and 4%, but one soft polar mode was 30% too low."}, "notes": ["The force constants are from frozen waves at 8 distinct wavevectors, on a superlattice that is at least 7 Å across.", "The LO–TO splitting is from Born charges and ε∞ found by perturbation theory in our DFT code with r²SCAN.", "The optical frequencies at Γ are without the shift of the longitudinal modes.", "On a superlattice under 10 Å across the displacements may be off by 5% or more, since it has few of the long waves on which they rest.", "The sums over the modes are given whether or not the crystal survives to each temperature, and leave out anharmonicity and thermal expansion.", "The sums also lack the part of the 4f electrons that are held in the core.", "An instability between the calculated wavevectors could be missed, as could a weak one to a uniform strain.", "The Debye temperature is that of a Debye spectrum with the same mean frequency, and can lie far from the usual one, which rests on the sound waves.", "The dispersion's lines are in the reciprocal axes of the conventional cell, and run from Γ up to the wave that doubles the primitive cell. A point with * is interpolated, which is least sure for the lowest branches, and can make a real mode imaginary. At ζ = 0 the longitudinal modes have their shift for that direction. On a superlattice under 10 Å across, a low mode with * can be off by half or more, as one was in our test of HfVGe.", "Wavevectors q are in the reciprocal axes of the conventional cell.", "Our tests of these vibrations against measurement had no crystal with a partly filled 4f shell in the core.", "The remaining notes are on the crystal's structure and ground state.", "Er is calculated as trivalent, with its 4f electrons held in the core, so their moment and levels are left out. Its PAW file is pslibrary's, regenerated with an added f projector that was set by agreement with VASP.", "The gap in r²SCAN is typically 20 to 30% too narrow, by our tests."], "values": {"has_imaginary_modes": false, "highest_frequency_cm-1": 349, "optical_frequencies_at_gamma_cm-1": [44, 59, 61, 62, 65, 67, 69, 71, 72, 78, 81, 82, 97, 100, 113, 118, 126, 126, 128, 134, 149, 171, 173, 179, 184, 189, 196, 199, 201, 202, 206, 212, 212, 216, 218, 221, 226, 227, 229, 229, 234, 242, 246, 249, 249, 252, 254, 265, 278, 287, 291, 296, 303, 307, 332, 335, 344], "highest_longitudinal_frequency_at_gamma_cm-1": 349, "frequencies_at_zone_boundary_cm-1": {"q = (1/2, 0, 0)": [29, 34, 35, 40, 56, 58, 60, 61, 68, 70, 72, 73, 77, 79, 81, 91, 96, 98, 124, 124, 134, 135, 139, 146, 168, 169, 186, 189, 192, 194, 195, 196, 208, 212, 213, 216, 217, 221, 227, 227, 228, 229, 232, 234, 247, 249, 252, 254, 254, 267, 268, 289, 292, 295, 298, 301, 316, 335, 338, 343], "q = (0, 0, 1/2)": [34, 36, 37, 40, 48, 57, 66, 70, 70, 71, 73, 74, 75, 80, 82, 83, 89, 96, 115, 123, 137, 138, 140, 146, 171, 172, 186, 187, 191, 196, 201, 204, 208, 209, 210, 217, 219, 220, 223, 224, 226, 230, 236, 238, 244, 246, 249, 252, 264, 266, 273, 281, 292, 294, 296, 297, 322, 331, 344, 347], "q = (1/2, 0, 1/2)": [38, 41, 46, 46, 49, 57, 62, 62, 62, 69, 71, 73, 76, 82, 84, 85, 101, 104, 108, 112, 132, 140, 143, 151, 167, 178, 184, 185, 186, 192, 202, 202, 202, 206, 213, 215, 216, 220, 223, 225, 227, 230, 233, 242, 245, 250, 252, 254, 260, 268, 272, 284, 289, 291, 301, 304, 323, 330, 339, 344], "q = (1/2, 1/2, 1/2)": [67, 67, 73, 73, 74, 74, 78, 78, 84, 84, 92, 92, 98, 98, 100, 100, 119, 119, 133, 133, 137, 137, 159, 159, 167, 167, 191, 191, 201, 201, 207, 207, 210, 210, 214, 214, 224, 224, 230, 230, 238, 238, 245, 245, 251, 251, 260, 260, 262, 262, 272, 272, 284, 284, 302, 302, 306, 306, 317, 317], "q = (1/2, 1/2, 0)": [68, 68, 74, 74, 75, 75, 82, 82, 84, 84, 88, 88, 92, 92, 99, 99, 122, 122, 130, 130, 143, 143, 157, 157, 167, 167, 190, 190, 202, 202, 204, 204, 210, 210, 218, 218, 224, 224, 229, 229, 238, 238, 241, 241, 251, 251, 259, 259, 269, 269, 274, 274, 283, 283, 301, 301, 305, 305, 317, 317], "q = (0, 1/2, 1/2)": [68, 68, 72, 72, 75, 75, 77, 77, 87, 87, 91, 91, 94, 94, 99, 99, 122, 122, 131, 131, 142, 142, 158, 158, 167, 167, 190, 190, 200, 200, 206, 206, 211, 211, 216, 216, 225, 225, 230, 230, 238, 238, 244, 244, 250, 250, 254, 254, 264, 264, 274, 274, 284, 284, 303, 303, 307, 307, 316, 316], "q = (0, 1/2, 0)": [69, 69, 75, 75, 75, 75, 79, 79, 85, 85, 89, 89, 94, 94, 99, 99, 117, 117, 133, 133, 147, 147, 154, 154, 166, 166, 190, 190, 202, 202, 203, 203, 213, 213, 219, 219, 223, 223, 230, 230, 236, 236, 242, 242, 252, 252, 256, 256, 264, 264, 278, 278, 285, 285, 300, 300, 307, 307, 316, 316]}, "dispersion_cm-1": {"(ζ, 0, 0)": {"ζ = 0": [0, 0, 0, 44, 59, 61, 62, 65, 67, 69, 71, 72, 78, 81, 82, 97, 100, 113, 119, 126, 126, 128, 134, 149, 171, 174, 184, 189, 190, 196, 199, 201, 203, 212, 212, 216, 218, 221, 222, 227, 229, 229, 234, 242, 245, 246, 249, 252, 254, 265, 277, 286, 291, 291, 300, 303, 315, 335, 337, 344], "ζ = 1/4*": [17, 19, 36, 42, 53, 56, 58, 61, 67, 72, 73, 75, 78, 81, 82, 91, 98, 106, 121, 125, 131, 133, 134, 149, 168, 173, 185, 189, 192, 194, 196, 199, 205, 212, 213, 217, 217, 221, 224, 227, 229, 229, 231, 238, 246, 249, 251, 252, 254, 264, 274, 288, 290, 294, 299, 302, 316, 335, 337, 343], "ζ = 1/2": [29, 34, 35, 40, 56, 58, 60, 61, 68, 70, 72, 73, 77, 79, 81, 91, 96, 98, 124, 124, 134, 135, 139, 146, 168, 169, 186, 189, 192, 194, 195, 196, 208, 212, 213, 216, 217, 221, 227, 227, 228, 229, 232, 234, 247, 249, 252, 254, 254, 267, 268, 289, 292, 295, 298, 301, 316, 335, 338, 343]}, "(0, ζ, 0)": {"ζ = 0": [0, 0, 0, 44, 59, 61, 62, 65, 67, 69, 71, 72, 78, 81, 82, 97, 100, 113, 118, 126, 126, 128, 134, 149, 171, 173, 179, 188, 196, 199, 201, 201, 206, 212, 212, 216, 218, 219, 226, 227, 229, 229, 234, 242, 245, 246, 249, 252, 254, 265, 277, 287, 291, 296, 303, 307, 312, 332, 335, 344], "ζ = 1/4*": [46, 48, 64, 66, 70, 70, 79, 80, 84, 88, 91, 93, 95, 96, 101, 101, 111, 115, 123, 127, 130, 133, 133, 135, 165, 171, 183, 188, 193, 204, 207, 207, 212, 213, 218, 220, 223, 224, 226, 229, 230, 235, 238, 243, 245, 253, 255, 258, 265, 266, 269, 280, 281, 294, 295, 300, 307, 320, 322, 326], "ζ = 1/2": [69, 69, 75, 75, 75, 75, 79, 79, 85, 85, 89, 89, 94, 94, 99, 99, 117, 117, 133, 133, 147, 147, 154, 154, 166, 166, 190, 190, 202, 202, 203, 203, 213, 213, 219, 219, 223, 223, 230, 230, 236, 236, 242, 242, 252, 252, 256, 256, 264, 264, 278, 278, 285, 285, 300, 300, 307, 307, 316, 316]}, "(0, 0, ζ)": {"ζ = 0": [0, 0, 0, 44, 59, 61, 62, 65, 67, 69, 71, 72, 78, 81, 82, 97, 100, 113, 118, 126, 126, 128, 135, 149, 171, 174, 184, 189, 193, 196, 199, 203, 205, 212, 212, 216, 216, 218, 221, 226, 227, 229, 234, 242, 246, 248, 249, 252, 254, 265, 277, 285, 290, 291, 297, 303, 312, 335, 344, 349], "ζ = 1/4*": [19, 20, 38, 43, 52, 53, 59, 66, 67, 71, 72, 76, 78, 82, 82, 92, 97, 104, 114, 123, 130, 134, 142, 147, 171, 174, 185, 188, 191, 198, 199, 204, 205, 210, 212, 217, 217, 219, 221, 226, 226, 230, 235, 240, 246, 246, 249, 252, 259, 265, 275, 284, 291, 293, 297, 300, 317, 334, 344, 348], "ζ = 1/2": [34, 36, 37, 40, 48, 57, 66, 70, 70, 71, 73, 74, 75, 80, 82, 83, 89, 96, 115, 123, 137, 138, 140, 146, 171, 172, 186, 187, 191, 196, 201, 204, 208, 209, 210, 217, 219, 220, 223, 224, 226, 230, 236, 238, 244, 246, 249, 252, 264, 266, 273, 281, 292, 294, 296, 297, 322, 331, 344, 347]}}, "density_of_states": {"bin_width_cm-1": 20, "percent_of_modes": [0, 1, 3, 11, 9, 6, 7, 3, 3, 6, 11, 12, 8, 6, 5, 5, 3, 0]}, "mean_frequency_cm-1": 183, "mean_frequency_by_element_cm-1": {"La": 112, "Er": 105, "S": 234}, "debye_temperature_of_the_mean_frequency_K": 352, "widest_gap_cm-1": 0, "zero_point_energy_meV_per_atom": 34.1, "vibrational_free_energy_meV_per_atom": {"50 K": 34, "100 K": 30, "200 K": 12, "298 K": -17, "600 K": -146, "1000 K": -377}, "vibrational_entropy_J_per_K_mol_atoms": {"50 K": 3.5, "100 K": 10.7, "200 K": 23.3, "298 K": 32.2, "600 K": 48.9, "1000 K": 61.5}, "isochoric_heat_capacity_J_per_K_mol_atoms": {"50 K": 6.6, "100 K": 14.6, "200 K": 21.2, "298 K": 23.1, "600 K": 24.5, "1000 K": 24.8}, "isochoric_specific_heat_at_298_K_J_per_g_K": 0.278, "mean_on_site_force_constant_N_per_m": {"La": 118, "Er": 137, "S": 110}, "rms_displacement_along_one_axis_at_298_K_Å": {"La": 0.081, "Er": 0.084, "S": 0.086}, "rms_displacement_along_one_axis_at_0_K_Å": {"La": 0.035, "Er": 0.034, "S": 0.05}, "rms_displacement_by_axis_at_298_K_Å": {"La": {"a": 0.084, "b": 0.075, "c": 0.084}, "Er": {"a": 0.088, "b": 0.082, "c": 0.084}, "S": {"a": 0.086, "b": 0.086, "c": 0.085}}}, "structure": {"cell": {"a": 11.032, "b": 3.982, "c": 11.298, "beta": 108.88}, "sites": [["La", "2e", 0.0515, 0.25, 0.196], ["Er", "2e", 0.1613, 0.25, 0.5883], ["Er", "2e", 0.4457, 0.25, 0.3336], ["Er", "2e", 0.6786, 0.25, 0.001], ["S", "2e", 0.1219, 0.25, 0.9634], ["S", "2e", 0.3925, 0.25, 0.556], ["S", "2e", 0.4781, 0.25, 0.1111], ["S", "2e", 0.7287, 0.25, 0.7697], ["S", "2e", 0.8011, 0.25, 0.2514], ["S", "2e", 0.9179, 0.25, 0.5909]], "relaxed_in": "r²SCAN", "starting_structure": "a calculated one from the Materials Project"}, "ground_state": {"method": "r²SCAN", "program": "our DFT code", "energy_above_hull_meV_per_atom": 0, "magnetic_order_without_4f_moments": "none"}, "notes_on_the_results": {"notes": ["The zone's boundary is listed only where a wave doubles the cell. The softest mode there has 57% of its kinetic energy on Er, 22% on La and 21% on S, and moves the atoms mostly along b.", "The spectrum has no gap wider than 6 cm⁻¹."]}, "run_times": {"this_property": ["Our DFT code, r²SCAN single point, 161 runs: from 17 s (20 atoms, 64 k-points) to 82 s (40 atoms, 32 k-points) on 16 vCPUs, summing to 2.1 h.", "Our DFT code, r²SCAN DFPT permittivity and Born charges with their ground state (20 atoms, 48 k-points, 336-point k-mesh for the field's response in a reduced basis): 11 min on 16 vCPUs (AMD EPYC).", "phonopy, phonon spectrum and thermal properties from given force constants (20 atoms): 6 s on 4 vCPUs (AMD EPYC).", "phonopy, phonon density of states from given force constants (20 atoms): 3 s on 4 vCPUs (AMD EPYC).", "phonopy, phonon dispersion from given force constants (20 atoms): 2 s on 4 vCPUs (AMD EPYC).", "Together these used 37 vCPU-hours."]}}